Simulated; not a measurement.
{"material": "Pm-3m HfRu(110) on Fm-3m NbN(100)", "family": "joints between two conductors", "design": {"substrate": "NbN", "film": "HfRu", "fit": 1}, "method": "One abrupt interface between two stoichiometric slabs in vacuum, at 0 K, with the film strained to the substrate. Indices are on the axes of each space group's standard setting. Each crystal was relaxed beforehand in r²SCAN+rVV10 in VASP. The learned potential PET-MAD ranked its faces and endings, and with D3 chose the arrangement, and but for magnetic metals and some other magnets set the film's thinning and inner displacements and each slab's far face, which DFT holds as they are. r²SCAN+rVV10 in our DFT code (PAW, 480 eV, dipole correction) relaxed up to 6 Å on each side of the interface, and the same atoms of each slab alone, for up to three pairs of endings. The values are those of the pair with the highest work of separation less the cost of its two cuts, which is the potential's less what the bare slabs gain in DFT.", "check_against_measurements": {"summary": "The works were compared with published values for 30 pairs. The 6 pairs of solid elements, whose values rest on estimated surface energies, were 0.27 J/m² off (root mean square), but the 24 of a metal on a carbide, nitride or boride, mostly measured as liquid drops and then raised by 28% (the median by which the solid metals' calculated surface energies exceed their liquids' measured surface tensions), were 1.3 J/m² too high on average, and their differences hardly beat predicting none (1.15 against 1.26 J/m²). The work functions of 41 faces, nearly all of elements, were 0.31 eV off, and 0.11 eV too low on average. Works between other compounds, and the distance, are unchecked. About a fifth of the library was added after this comparison: most of its magnets, ordered alloys and semimetals, every crystal of over 24 atoms, and those with Pr, Nd or a noble gas.", "properties": {"work of separation": {"bar": "missed, with an error in a change of 1.18 J/m², against a bar of 0.45 and 1.44 for predicting no change", "least_change_taken_as_resolved": "1.45 J/m²"}, "contact potential": {"bar": "missed, with an error in a change of 0.41 eV, against a bar of 0.30 and 0.82 for predicting no change", "least_change_taken_as_resolved": "0.45 eV"}}}, "warnings": ["Nothing tests how far the two crystals would react in time, or whether this interface could be grown. Other faces, endings or oxygen contents can give very different values."], "substrate": {"formula": "NbN", "space_group": "Fm-3m", "lattice_lengths_A": [4.404, 4.404, 4.404], "face": "(100)", "cells_in_the_ending": 1, "outer_planes_before_relaxing": "NbN, NbN at 2.2 Å", "on_the_relaxed_bare_face": "each element's outermost atom lies at a depth of 0.0 Å for N and 0.4 Å for Nb", "bare_work_function_eV": 3.28}, "film": {"formula": "HfRu", "space_group": "Pm-3m", "lattice_lengths_A": [3.219, 3.219, 3.219], "face": "(110)", "cells_in_the_ending": 1, "outer_planes_before_relaxing": "HfRu, HfRu at 2.3 Å", "on_the_relaxed_bare_face": "each element's outermost atom lies at a depth of 0.0 Å for Hf and 0.2 Å for Ru", "note": "The lattice lengths are the unstrained crystal's, and the bare levels the strained film's.", "bare_work_function_eV": 4.48}, "fit": "2 cells of HfRu(110) on 3 of NbN(100), with [001] along [011], in 29.1 Å² and 60 atoms; the film is strained by +2.6% and −3.3% in the plane and −0.2% along its normal", "values": {"work_of_separation_J_per_m2": 3.28, "shortest_distance_across_A": 2.39, "contact_potential_eV": 1.2}, "standard_errors": {}, "definitions": {"work_of_separation_J_per_m2": "The energy to part the interface into two relaxed slabs, with the film still strained.", "shortest_distance_across_A": "The shortest distance between an atom of the substrate and one of the film.", "contact_potential_eV": "The film's work function less the substrate's, on the bare faces that join."}, "search": ["the learned potential PET-MAD, with D3's dispersion, relaxed 32 placings, and has a work of separation of 3.25 J/m² for this one", "NbN ends, before relaxing and in one cell of its face, in NbN, NbN at 2.2 Å", "HfRu ends, before relaxing and in one cell of its face, in HfRu, HfRu at 2.3 Å"], "other_endings": [], "bonding": "shortest distance across 2.39 Å (Ru–Nb, the film's atom first); contacts within 1.17 times their covalent radii and 0.7 Å of both atoms' shortest: Ru–Nb 10.3 per nm² at 2.39–3.11 Å, Hf–N 6.9 per nm² at 2.42–2.46 Å, Hf–Nb 6.9 per nm² at 3.14 Å", "structure": {"cell_A": [[3.114, 0.0, 0.0], [0.0, 9.343, 0.0], [0.0, 0.0, 38.4]], "symbols": "Nb N Nb N Nb N Nb N Nb N Nb N Nb N Nb N Nb N Nb N Nb N Nb N Nb N Nb N Nb N Nb N Nb N Nb N Hf Ru Hf Ru Hf Ru Hf Ru Hf Ru Hf Ru Hf Ru Hf Ru Hf Ru Hf Ru Hf Ru Hf Ru", "substrate_atoms": 36, "positions_from_the_learned_potential_A": [[1.56, 1.56, 6.91], [0.01, 0.0, 6.64], [0.0, 0.0, 8.84], [1.56, 1.56, 9.03], [1.56, 1.56, 11.19], [0.0, -0.0, 11.19], [0.0, 0.25, 13.38], [1.56, 1.85, 13.28], [1.56, 1.51, 15.42], [0.0, 9.3, 15.57], [0.0, 0.18, 17.76], [1.56, 1.61, 17.54], [1.56, 4.67, 6.91], [0.01, 3.12, 6.64], [0.0, 3.12, 8.84], [1.56, 4.67, 9.03], [1.56, 4.67, 11.19], [0.0, 3.11, 11.19], [0.0, 3.4, 13.39], [1.56, 4.91, 13.34], [1.56, 4.77, 15.56], [0.0, 3.15, 15.58], [0.0, 3.03, 17.83], [1.56, 4.66, 17.88], [1.56, 7.79, 6.91], [0.01, 6.23, 6.64], [0.0, 6.23, 8.84], [1.56, 7.79, 9.03], [1.56, 7.79, 11.19], [0.0, 6.23, 11.19], [0.0, 6.36, 13.6], [1.56, 7.95, 13.36], [1.56, 7.74, 15.59], [0.0, 6.25, 15.91], [0.01, 6.28, 18.21], [1.56, 7.89, 17.89], [1.56, 1.66, 31.76], [0.01, 3.99, 31.56], [1.56, 4.0, 29.49], [0.0, 1.66, 29.45], [1.56, 1.66, 27.17], [0.0, 4.0, 27.17], [1.56, 3.96, 24.89], [0.0, 1.66, 24.89], [1.56, 1.66, 22.49], [0.0, 3.99, 22.62], [1.56, 4.08, 20.21], [0.0, 1.68, 20.35], [1.56, 6.33, 31.76], [0.01, 8.66, 31.56], [1.56, 8.67, 29.49], [0.0, 6.33, 29.45], [1.56, 6.34, 27.17], [0.0, 8.67, 27.17], [1.56, 8.71, 24.88], [0.0, 6.34, 24.94], [1.56, 6.33, 22.73], [0.0, 8.68, 22.61], [1.56, 8.58, 20.2], [0.0, 6.33, 20.62]], "relaxed_positions_A": [[1.56, 1.56, 6.91], [0.01, 0.0, 6.64], [0.0, 0.0, 8.84], [1.56, 1.56, 9.03], [1.56, 1.56, 11.19], [0.0, 0.0, 11.19], [0.0, 0.03, 13.33], [1.56, 1.61, 13.4], [1.56, 1.6, 15.65], [-0.0, 9.34, 15.52], [-0.0, 0.21, 17.7], [1.56, 1.6, 17.89], [1.56, 4.67, 6.91], [0.01, 3.12, 6.64], [0.0, 3.12, 8.84], [1.56, 4.67, 9.03], [1.56, 4.67, 11.19], [0.0, 3.11, 11.19], [0.0, 3.21, 13.32], [1.56, 4.76, 13.4], [1.56, 4.81, 15.62], [-0.0, 3.2, 15.52], [-0.0, 2.99, 17.7], [1.56, 4.64, 17.89], [1.56, 7.79, 6.91], [0.01, 6.23, 6.64], [0.0, 6.23, 8.84], [1.56, 7.79, 9.03], [1.56, 7.79, 11.19], [0.0, 6.23, 11.19], [0.0, 6.27, 13.62], [1.56, 7.79, 13.38], [1.56, 7.72, 15.6], [-0.0, 6.27, 15.91], [-0.0, 6.28, 18.18], [1.56, 7.91, 17.88], [1.56, 1.61, 31.79], [0.0, 3.94, 31.59], [1.56, 3.95, 29.52], [-0.0, 1.61, 29.49], [1.56, 1.62, 27.2], [-0.0, 3.95, 27.2], [1.56, 3.93, 24.92], [-0.0, 1.62, 24.93], [1.56, 1.62, 22.58], [-0.0, 3.97, 22.66], [1.56, 4.01, 20.23], [-0.0, 1.62, 20.47], [1.56, 6.28, 31.79], [0.0, 8.61, 31.59], [1.56, 8.62, 29.52], [-0.0, 6.28, 29.49], [1.56, 6.29, 27.2], [-0.0, 8.62, 27.2], [1.56, 8.65, 24.92], [-0.0, 6.29, 24.97], [1.56, 6.28, 22.73], [-0.0, 8.61, 22.65], [1.56, 8.57, 20.24], [-0.0, 6.29, 20.57]], "largest_force_eV_per_A": 0.061}, "run_times": ["structure search with the learned potential PET-MAD and D3 (60 atoms): 121 s on 16 vCPUs (AMD EPYC).", "r²SCAN+rVV10 relaxation of a slab in our DFT code, 3 runs (24 to 60 atoms): 78 to 335 s each on 16 vCPUs (Intel Xeon).", "r²SCAN+rVV10 single point of a slab in our DFT code, 3 runs (24 to 60 atoms): 44 to 106 s each on 16 vCPUs (Intel Xeon)."]}